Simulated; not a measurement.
{"material": "P4₁2₁2 Ti₅Si₄(001) on Fm-3m ZrN(100)", "family": "joints between two conductors", "design": {"substrate": "ZrN", "film": "Ti5Si4", "fit": 1}, "method": "One abrupt interface between two stoichiometric slabs in vacuum, at 0 K, with the film strained to the substrate. Indices are on the axes of each space group's standard setting. Each crystal was relaxed beforehand in r²SCAN+rVV10 in VASP. The learned potential PET-MAD ranked its faces and endings, and with D3 chose the arrangement, and but for magnetic metals and some other magnets set the film's thinning and inner displacements and each slab's far face, which DFT holds as they are. r²SCAN+rVV10 in our DFT code (PAW, 480 eV, dipole correction) relaxed up to 6 Å on each side of the interface, and the same atoms of each slab alone, for up to three pairs of endings. The values are those of the pair with the highest work of separation less the cost of its two cuts, which is the potential's less what the bare slabs gain in DFT.", "check_against_measurements": {"summary": "The works were compared with published values for 30 pairs. The 6 pairs of solid elements, whose values rest on estimated surface energies, were 0.27 J/m² off (root mean square), but the 24 of a metal on a carbide, nitride or boride, mostly measured as liquid drops and then raised by 28% (the median by which the solid metals' calculated surface energies exceed their liquids' measured surface tensions), were 1.3 J/m² too high on average, and their differences hardly beat predicting none (1.15 against 1.26 J/m²). The work functions of 41 faces, nearly all of elements, were 0.31 eV off, and 0.11 eV too low on average. Works between other compounds, and the distance, are unchecked. About a fifth of the library was added after this comparison: most of its magnets, ordered alloys and semimetals, every crystal of over 24 atoms, and those with Pr, Nd or a noble gas.", "properties": {"work of separation": {"bar": "missed, with an error in a change of 1.18 J/m², against a bar of 0.45 and 1.44 for predicting no change", "least_change_taken_as_resolved": "1.45 J/m²"}, "contact potential": {"bar": "missed, with an error in a change of 0.41 eV, against a bar of 0.30 and 0.82 for predicting no change", "least_change_taken_as_resolved": "0.45 eV"}}}, "warnings": ["Only those faces of Ti₅Si₄ that have small cells were tried, so it may have one of lower energy.", "Nothing tests how far the two crystals would react in time, or whether this interface could be grown. Other faces, endings or oxygen contents can give very different values."], "substrate": {"formula": "ZrN", "space_group": "Fm-3m", "lattice_lengths_A": [4.58, 4.58, 4.58], "face": "(100)", "cells_in_the_ending": 1, "outer_planes_before_relaxing": "ZrN, ZrN at 2.3 Å", "on_the_relaxed_bare_face": "each element's outermost atom lies at a depth of 0.0 Å for N and 0.2 Å for Zr", "bare_work_function_eV": 2.17}, "film": {"formula": "Ti5Si4", "space_group": "P4_12_12", "lattice_lengths_A": [6.679, 6.679, 12.144], "face": "(001)", "cells_in_the_ending": 1, "outer_planes_before_relaxing": "Ti, Si₂ at 0.5 Å, Ti₂ at 1.1 Å, Si₂ at 1.8 Å", "on_the_relaxed_bare_face": "each element's outermost atom lies at a depth of 0.0 Å for Si and 0.2 Å for Ti", "note": "The lattice lengths are the unstrained crystal's, and the bare levels the strained film's.", "bare_work_function_eV": 4.41}, "fit": "1 cell of Ti₅Si₄(001) on 4 of ZrN(100), with [010] along [011], in 42.0 Å² and 84 atoms; the film is strained by −3.0% and −3.0% in the plane and +1.6% along its normal", "values": {"work_of_separation_J_per_m2": 2.69, "shortest_distance_across_A": 2.04, "contact_potential_eV": 2.24}, "standard_errors": {}, "definitions": {"work_of_separation_J_per_m2": "The energy to part the interface into two relaxed slabs, with the film still strained.", "shortest_distance_across_A": "The shortest distance between an atom of the substrate and one of the film.", "contact_potential_eV": "The film's work function less the substrate's, on the bare faces that join."}, "search": ["the learned potential PET-MAD, with D3's dispersion, relaxed 30 placings of 3 pairs of endings, and has a work of separation of 2.81 J/m² for this one", "ZrN ends, before relaxing and in one cell of its face, in ZrN, ZrN at 2.3 Å", "Ti₅Si₄ ends, before relaxing and in one cell of its face, in Ti, Si₂ at 0.5 Å, Ti₂ at 1.1 Å, Si₂ at 1.8 Å", "Ti₅Si₄ is chiral, and the search may have laid it in either hand"], "other_endings": ["in the same DFT with Ti₅Si₄ ending in Ti, Ti at 0.4 Å, Si₂ at 0.9 Å, Ti₂ at 1.5 Å, which ranks 0.27 J/m² behind: contact potential +1.35 eV and work of separation 2.42 J/m², with a bare work function of 3.51 eV for Ti₅Si₄ and Ti–N nearest across (its joined cell's furthest atom, of Ti, moved 0.48 Å)", "in the same DFT with Ti₅Si₄ ending in Si, Ti at 0.4 Å, Ti at 0.8 Å, Ti at 1.2 Å (the cut goes through a plane of Si₂, and leaves it partly filled, with Si), which ranks 0.54 J/m² behind: contact potential +1.85 eV and work of separation 2.29 J/m², with a bare work function of 4.01 eV for Ti₅Si₄ and Si–N nearest across (its joined cell's furthest atom, of Si, moved 0.60 Å)"], "bonding": "shortest distance across 2.04 Å (Ti–N, the film's atom first); contacts within 1.17 times their covalent radii and 0.7 Å of both atoms' shortest: Ti–N 7.2 per nm² at 2.04–2.24 Å, Si–Zr 9.5 per nm² at 2.61–3.20 Å", "structure": {"cell_A": [[6.477, 0.0, 0.0], [0.0, 6.477, 0.0], [0.0, 0.0, 38.4]], "symbols": "Zr N Zr N Zr N Zr N Zr N Zr N Zr N Zr N Zr N Zr N Zr N Zr N Zr N Zr N Zr N Zr N Zr N Zr N Zr N Zr N Zr N Zr N Zr N Zr N Ti Ti Si Si Ti Ti Si Si Ti Ti Ti Si Si Ti Ti Si Si Ti Ti Ti Si Si Ti Ti Si Si Ti Ti Ti Si Si Ti Ti Si Si Ti", "substrate_atoms": 48, "positions_from_the_learned_potential_A": [[1.62, 1.62, 6.91], [0.0, 3.24, 6.71], [6.48, 6.48, 9.09], [1.62, 1.62, 9.06], [1.62, 1.62, 11.37], [3.24, -0.0, 11.37], [0.0, 0.0, 13.66], [1.62, 1.62, 13.66], [1.62, 1.62, 15.97], [0.0, 6.48, 15.93], [0.02, 0.02, 18.17], [1.62, 1.62, 18.22], [1.62, 4.86, 6.91], [0.0, 0.0, 6.71], [6.48, 3.24, 9.09], [1.62, 4.86, 9.06], [1.62, 4.86, 11.37], [3.24, 3.24, 11.37], [-0.0, 3.24, 13.66], [1.62, 4.86, 13.66], [1.62, 4.85, 15.97], [0.0, 3.24, 16.02], [6.41, 3.31, 18.35], [1.64, 4.86, 18.28], [4.86, 1.62, 6.91], [3.24, 3.24, 6.71], [3.24, 6.48, 9.09], [4.86, 1.62, 9.06], [4.86, 1.62, 11.37], [6.48, 6.48, 11.37], [3.24, -0.0, 13.66], [4.86, 1.62, 13.66], [4.85, 1.62, 15.97], [3.24, 0.0, 16.02], [3.31, 6.41, 18.33], [4.87, 1.63, 18.28], [4.86, 4.86, 6.91], [3.24, 0.0, 6.71], [3.24, 3.24, 9.09], [4.86, 4.86, 9.06], [4.86, 4.86, 11.37], [6.48, 3.24, 11.37], [3.24, 3.24, 13.66], [4.86, 4.86, 13.66], [4.86, 4.86, 15.91], [3.24, 3.24, 15.95], [3.23, 3.24, 18.25], [4.83, 4.82, 18.08], [3.65, 5.93, 31.69], [5.77, 3.88, 31.09], [4.02, 1.91, 31.23], [1.2, 5.61, 30.93], [2.64, 3.76, 30.29], [5.84, 0.55, 30.21], [0.66, 2.49, 29.54], [4.46, 5.13, 29.45], [2.6, 0.57, 29.2], [4.7, 2.67, 28.72], [0.34, 4.79, 28.27], [2.3, 2.86, 27.91], [4.88, 0.25, 27.78], [0.29, 1.6, 27.18], [3.53, 4.8, 27.11], [1.65, 6.16, 26.56], [5.51, 3.52, 26.41], [3.59, 1.59, 26.03], [1.45, 3.72, 25.63], [5.82, 5.83, 25.16], [1.26, 1.28, 24.86], [3.87, 3.88, 24.73], [2.59, 5.82, 24.14], [5.85, 2.58, 24.07], [4.49, 0.72, 23.41], [0.7, 4.55, 23.27], [2.51, 2.5, 23.01], [0.46, 0.49, 22.54], [4.75, 4.79, 22.45], [2.93, 0.13, 21.68], [0.11, 2.95, 21.6], [4.81, 1.52, 20.52], [1.54, 4.83, 20.53], [3.45, 3.45, 20.85], [5.82, 5.83, 20.53], [1.66, 1.64, 20.23]], "relaxed_positions_A": [[1.62, 1.62, 6.91], [0.0, 3.24, 6.71], [6.48, 6.48, 9.09], [1.62, 1.62, 9.06], [1.62, 1.62, 11.37], [3.24, 0.0, 11.37], [0.0, 0.0, 13.66], [1.62, 1.62, 13.66], [1.62, 1.61, 15.97], [0.01, 6.47, 15.98], [0.02, -0.02, 18.26], [1.62, 1.61, 18.21], [1.62, 4.86, 6.91], [0.0, 0.0, 6.71], [6.48, 3.24, 9.09], [1.62, 4.86, 9.06], [1.62, 4.86, 11.37], [3.24, 3.24, 11.37], [0.0, 3.24, 13.66], [1.62, 4.86, 13.66], [1.62, 4.86, 15.99], [0.01, 3.23, 16.02], [6.44, 3.28, 18.38], [1.66, 4.86, 18.26], [4.86, 1.62, 6.91], [3.24, 3.24, 6.71], [3.24, 6.48, 9.09], [4.86, 1.62, 9.06], [4.86, 1.62, 11.37], [6.48, 6.48, 11.37], [3.24, 0.0, 13.66], [4.86, 1.62, 13.66], [4.88, 1.61, 15.98], [3.25, -0.0, 16.01], [3.3, 6.42, 18.29], [4.89, 1.6, 18.24], [4.86, 4.86, 6.91], [3.24, 0.0, 6.71], [3.24, 3.24, 9.09], [4.86, 4.86, 9.06], [4.86, 4.86, 11.37], [6.48, 3.24, 11.37], [3.24, 3.24, 13.66], [4.86, 4.86, 13.66], [4.87, 4.85, 15.9], [3.24, 3.23, 15.95], [3.27, 3.23, 18.24], [4.85, 4.81, 18.06], [3.46, 6.04, 31.71], [5.58, 3.98, 31.11], [3.83, 2.02, 31.24], [1.01, 5.72, 30.94], [2.45, 3.87, 30.3], [5.64, 0.66, 30.23], [0.47, 2.59, 29.56], [4.26, 5.24, 29.46], [2.41, 0.67, 29.22], [4.51, 2.78, 28.73], [0.14, 4.9, 28.29], [2.1, 2.96, 27.93], [4.69, 0.36, 27.79], [0.1, 1.71, 27.19], [3.34, 4.9, 27.13], [1.46, 6.26, 26.57], [5.32, 3.63, 26.42], [3.4, 1.7, 26.04], [1.26, 3.83, 25.64], [5.64, 5.92, 25.18], [1.06, 1.39, 24.85], [3.68, 3.97, 24.76], [2.39, 5.93, 24.16], [5.68, 2.73, 24.02], [4.32, 0.85, 23.5], [0.53, 4.66, 23.22], [2.34, 2.63, 22.98], [0.29, 0.59, 22.45], [4.5, 4.96, 22.55], [2.79, 0.25, 21.76], [-0.04, 3.06, 21.49], [4.79, 1.35, 20.47], [1.65, 4.82, 20.48], [3.65, 3.48, 20.85], [5.72, 5.51, 20.57], [1.72, 1.79, 20.24]], "largest_force_eV_per_A": 0.048}, "run_times": ["structure search with the learned potential PET-MAD and D3 (84 atoms): 151 s on 16 vCPUs (AMD EPYC).", "r²SCAN+rVV10 relaxation of a slab in our DFT code, 7 runs (36 to 84 atoms): 69 to 324 s each on 16 vCPUs (AMD EPYC).", "r²SCAN+rVV10 single point of a slab in our DFT code, 7 runs (36 to 84 atoms): 34 to 251 s each on 16 vCPUs (AMD EPYC, Intel Xeon)."]}